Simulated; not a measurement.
{"formula": "La2Pd3AuAs4", "space_group": "P-4m2", "property": "orbital make-up of the electronic states", "method": {"name": "r²SCAN, with Löwdin's projections of the states", "program": "our DFT code", "known_error": "In our tests on 61 crystals, our DFT code and VASP agreed within 0.05 eV on a centre and 1 point on a share nine times in ten, but another choice of orbitals often changes a share by 10 to 60% of itself, and typically moves a centre by 0.1 eV, or by 0.3 for an early metal's d and 0.7 for a metal's p."}, "notes": ["Our DFT code projects the states on free atoms' orbitals, made orthogonal by Löwdin's method, and our own script averages over energy, so counts and shares are approximate.", "A shell's centre is the mean energy of the middle 80% of its filled states, over all its element's atoms, and its marks are the means around their 10% and 90% points. Its count includes its share of the bonds, so a formally empty shell has one too.", "Energies are from the Fermi level, and states are counted down to −12 eV, or −17 for La 5d, As 4s and As 4p. A shell may have gaps between its marks, so its centre is a mean and needn't be a level. Weight in a distant band can pull a mark far out, and the centre too.", "Densities of states are of both spins, and are converged to about 5%, except beside narrow peaks and in dips. Those at the Fermi level are averaged over about 0.1 eV, so beside a steep edge they take in its tail.", "The rest of the states lies in shells that aren't named, such as most elements' outer s, or in no orbital, as between the atoms. Most metals' empty p shells aren't projected on, so their neighbours' counts and shares take in part of that weight.", "The d shell of La is wide enough to take in part of the neighbours' states, so its weight in the filled states and at the Fermi level can be too high.", "The f shell of La is empty in the free atom, so its count is mixed in from other states, and its weight in the filled states and at the Fermi level depends much on the projection.", "These states are calculated without spin–orbit coupling, which would split Au 5d."], "structure": {"cell": {"a": 4.513, "c": 9.896}, "sites": [["La", "2g", 0, 0.5, 0.2542], ["Pd", "1a", 0, 0, 0], ["Pd", "2g", 0, 0.5, 0.6127], ["Au", "1b", 0.5, 0.5, 0], ["As", "1c", 0.5, 0.5, 0.5], ["As", "1d", 0, 0, 0.5], ["As", "2g", 0, 0.5, 0.863]], "relaxed_in": "r²SCAN", "starting_structure": "a calculated one from the Alexandria database"}, "values": {"filled_shells": {"La 5d": {"electrons_per_atom": 2.1, "centre_eV": -3.0, "lower_mark_eV": null, "upper_mark_eV": -0.6}, "La 4f": {"electrons_per_atom": 0.2, "centre_eV": -1.92, "lower_mark_eV": -5.3, "upper_mark_eV": -0.2}, "Pd 4d": {"electrons_per_atom": 9.2, "centre_eV": -3.69, "lower_mark_eV": -5.6, "upper_mark_eV": -1.7}, "Au 5d": {"electrons_per_atom": 9.6, "centre_eV": -5.23, "lower_mark_eV": -6.2, "upper_mark_eV": -3.1}, "As 4s": {"electrons_per_atom": 1.6, "centre_eV": -11.57, "lower_mark_eV": -12.7, "upper_mark_eV": -5.0}, "As 4p": {"electrons_per_atom": 3.6, "centre_eV": -3.93, "lower_mark_eV": -6.4, "upper_mark_eV": -0.9}}, "states_at_the_fermi_level_per_eV_per_atom": 0.35, "mean_states_per_eV_per_atom_in_ranges_from_the_fermi_level": {"−1.5 to 0 eV": 0.47, "−0.3 to 0 eV": 0.32, "0 to 0.3 eV": 0.4, "0 to 1.5 eV": 0.43}, "shares_at_the_fermi_level_percent": {"As 4p": 37, "Pd 4d": 23, "La 5d": 18, "La 4f": 7, "As 4s": 4, "Au 5d": 3, "the rest": 7}, "states_at_the_fermi_level_per_eV_per_atom_of_its_element": {"La 5d": 0.32, "La 4f": 0.12, "Pd 4d": 0.27, "Au 5d": 0.11, "As 4s": 0.036, "As 4p": 0.32}}, "ground_state": {"method": "r²SCAN", "program": "our DFT code", "energy_above_hull_meV_per_atom": 23, "magnetic_order": "none"}, "notes_on_the_results": {"notes": ["Part of La 5d lies far down, among the s bands, which pull its lower mark down to −9.0 eV, so that isn't given as a value.", "Within 1.5 eV of the Fermi level the density of states, per eV and atom and averaged over about 0.1 eV, is highest (0.88) at the upper end of that range. Within 1.5 eV of the Fermi level it is lowest (0.25) at +0.75 eV."]}, "run_times": {"this_property": ["Our DFT code, r²SCAN single point with density of states (10 atoms, 256 k-points, 1,575-point k-mesh for the density of states): 52 s on 16 vCPUs (AMD EPYC)."]}}